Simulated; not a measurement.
{"material": "amorphous Al₆₅La₂₀Hf₉Zr₆ oxide", "family": "amorphous high-κ oxides", "design": {"base": "Al", "second": "Hf", "second_percent": 9, "third": "Zr", "third_percent": 6, "fourth": "La", "fourth_percent": 20, "nitrogen": 0}, "nominal_atomic_percent": {"Al": 25.24, "Hf": 3.5, "La": 7.77, "O": 61.17, "Zr": 2.33}, "method": "One cell of this glass, which learned potentials quenched from the melt and DFT then relaxed. One cell's values scatter about the glass's. Springs kept the hot anions from pairing. So fast a quench leaves more disorder than a real glass has, and the composition may really crystallise or unmix. VASP then calculated the cells in r²SCAN+rVV10 at one k-point, without spin. A cell counts as relaxed if no force is over 0.15 eV/Å. A learned potential proposes how the ions follow a strain or a field, and directions in which it slides are pinned. That can leave one cell's modulus a fifth too high. The moduli are Voigt's averages, an upper bound. Neighbours are counted within 1.32 times the cation's usual distance to its three nearest anions, and their means are over the cations. The mean bond length averages each kind of bond's median. The formation energy is from the elements' crystals and molecules, whose runs had their own cutoff and k-meshes, with no correction. The electrons' responses are plain r²SCAN's. The spectrum is of independent electrons on a finer mesh, with the empty bands raised by HSE06's shift. Tauc's line is fitted where α is 30,000 to 200,000 per cm, and no gap is given where it ends well below the cells' lowest transitions. The index is at 633 nm, from ε∞ in a finite field, with that spectrum's dispersion.", "check_against_measurements": {"summary": "Against measurements on dense films and bulk glasses of oxides and oxynitrides, this method's mean error, and its root-mean-square error in a change, were: density 1% low and 5% (45 cases); Young's modulus 18% low and 21% (29 cases); index 1% high and 3% (34 cases); dielectric constant κ 3% low and 37% (76 cases); Tauc gap 13% low and 23% (31 cases, and 1 with no value). Over amorphous materials of all sorts, they were 1% high and 2% for 50 bond lengths, and 1% high and 13% for 53 coordination numbers. No formation energy or thermal conductivity was compared.", "properties": {"density": {"bar": "met", "least_change_taken_as_resolved": "12%"}, "Young's modulus": {"bar": "missed, with an error in a change of 21% (23% among films), against a bar of 11% and 64% for predicting no change", "least_change_taken_as_resolved": "26%"}, "refractive index": {"bar": "missed, with an error in a change of 4.1% among films, against a bar of 3.5% and 19% for predicting no change", "least_change_taken_as_resolved": "7%"}, "dielectric constant κ": {"bar": "missed, with an error in a change of 37% (45% among films), against a bar of 15% and 90% for predicting no change", "least_change_taken_as_resolved": "57%"}, "Tauc gap": {"bar": "missed, with an error in a change of 23%, against a bar of 9% and 39% for predicting no change", "least_change_taken_as_resolved": "26%"}, "mean bond length": {"bar": "missed, with an error in a change of 2.7% among films, against a bar of 2% and 22% for predicting no change", "least_change_taken_as_resolved": "4%"}, "mean coordination number": {"bar": "missed, with an error in a change of 13% (15% among films), against a bar of 10% and 69% for predicting no change", "least_change_taken_as_resolved": "17%"}}}, "atoms_in_the_cell": {"Al": 26, "Hf": 3, "La": 8, "O": 63, "Zr": 3}, "density_g_per_cm3": 4.431, "youngs_modulus_gpa": 111.297, "mean_coordination": 5.05, "mean_bond_length_angstrom": 2.036, "formation_energy_ev_per_atom": -3.403, "static_dielectric_constant": 11.267, "refractive_index": 1.8, "tauc_gap_ev": 5.919, "bulk_modulus_gpa": 79.703, "shear_modulus_gpa": 43.912, "electronic_dielectric_constant": 3.173, "hse06_gap_between_levels_at_gamma_ev": 5.371, "failures": [], "structure_from_the_learned_potential": {"cubic_cell_side_angstrom": 11.083, "positions_angstrom": {"Al": [[4.031, 0.26, 3.022], [10.988, 4.211, 2.931], [1.319, 9.864, 4.018], [1.03, 3.366, 0.087], [4.876, 0.523, 6.049], [2.604, 7.967, 6.226], [4.059, 3.996, 7.981], [6.981, 2.376, 9.951], [3.784, 3.016, 10.44], [0.839, 6.64, 4.659], [7.677, 4.596, 3.335], [4.625, 3.392, 2.608], [9.652, 4.872, 5.399], [7.24, 8.968, 0.277], [8.753, 0.433, 0.932], [10.757, 10.951, 9.483], [6.184, 4.341, 0.687], [1.284, 4.924, 6.867], [6.241, 6.896, 2.17], [1.279, 2.378, 8.458], [9.08, 8.379, 9.112], [0.204, 10.066, 1.149], [2.346, 0.497, 10.339], [1.98, 10.515, 6.541], [3.489, 6.251, 3.188], [5.512, 0.369, 10.954]], "Hf": [[3.745, 6.074, 10.85], [7.958, 0.311, 7.456], [8.533, 7.903, 6.283]], "La": [[2.525, 2.669, 5.068], [9.605, 7.978, 2.958], [7.007, 10.464, 3.328], [9.616, 4.731, 9.124], [5.11, 5.968, 5.709], [10.173, 1.24, 4.249], [5.625, 8.691, 8.391], [3.569, 9.154, 0.807]], "O": [[0.364, 4.965, 5.292], [6.316, 10.015, 10.336], [6.814, 7.237, 6.716], [8.954, 4.144, 6.804], [7.794, 6.178, 2.576], [8.574, 1.0, 2.584], [6.444, 3.74, 2.373], [1.613, 10.311, 0.174], [3.071, 4.637, 6.672], [10.486, 6.466, 10.404], [2.068, 4.788, 0.043], [8.218, 9.346, 7.83], [3.191, 0.699, 6.536], [0.637, 5.375, 8.419], [5.97, 10.774, 7.151], [2.634, 6.786, 4.602], [3.825, 1.964, 3.152], [6.289, 8.552, 1.707], [5.274, 2.011, 10.223], [1.24, 0.625, 8.931], [10.944, 4.104, 1.174], [5.111, 6.868, 3.474], [0.972, 3.049, 6.9], [7.378, 3.949, 10.574], [9.385, 6.566, 5.054], [0.161, 8.286, 1.28], [1.769, 9.099, 7.646], [1.245, 6.86, 6.597], [9.643, 0.56, 8.389], [7.357, 2.099, 8.272], [4.323, 4.632, 9.606], [3.752, 4.545, 3.581], [3.92, 10.897, 10.268], [9.696, 7.202, 7.916], [5.318, 2.207, 5.806], [0.703, 2.79, 3.569], [4.477, 3.707, 0.876], [0.804, 0.072, 5.337], [8.383, 9.185, 4.726], [2.944, 6.787, 1.609], [1.972, 7.244, 10.261], [8.128, 1.288, 5.75], [2.669, 10.279, 2.82], [10.328, 0.204, 0.14], [4.102, 7.58, 7.001], [0.345, 5.972, 2.925], [2.598, 9.416, 5.274], [11.055, 10.48, 2.846], [5.04, 10.909, 4.41], [5.687, 4.304, 7.393], [7.463, 1.116, 11.06], [10.619, 9.175, 9.426], [3.035, 2.732, 8.745], [2.334, 2.1, 0.067], [9.354, 4.063, 3.762], [0.371, 8.316, 4.308], [8.468, 9.779, 1.271], [0.165, 3.013, 9.69], [4.514, 7.753, 10.209], [5.124, 0.034, 1.619], [7.868, 7.849, 10.201], [5.628, 5.989, 0.796], [6.987, 4.539, 4.922]], "Zr": [[0.752, 6.372, 0.732], [0.734, 7.492, 8.637], [7.0, 3.149, 6.406]]}}, "structure_relaxed_by_dft": {"cubic_cell_side_angstrom": 11.08, "positions_angstrom": {"Al": [[4.022, 0.252, 3.012], [10.986, 4.22, 2.934], [1.323, 9.856, 4.015], [1.026, 3.365, 0.09], [4.871, 0.528, 6.054], [2.594, 7.972, 6.231], [4.068, 3.981, 7.982], [6.987, 2.375, 9.945], [3.772, 3.024, 10.448], [0.828, 6.64, 4.673], [7.678, 4.595, 3.333], [4.617, 3.39, 2.611], [9.649, 4.878, 5.406], [7.232, 8.956, 0.278], [8.752, 0.425, 0.929], [10.755, 10.939, 9.48], [6.185, 4.338, 0.674], [1.287, 4.918, 6.87], [6.239, 6.888, 2.168], [1.269, 2.376, 8.457], [9.08, 8.361, 9.114], [0.222, 10.065, 1.151], [2.35, 0.498, 10.327], [1.976, 10.515, 6.537], [3.478, 6.248, 3.191], [5.518, 0.377, 10.951]], "Hf": [[3.744, 6.059, 10.842], [7.943, 0.307, 7.458], [8.542, 7.919, 6.279]], "La": [[2.527, 2.675, 5.073], [9.617, 7.991, 2.957], [6.994, 10.476, 3.334], [9.601, 4.727, 9.123], [5.092, 5.97, 5.715], [10.164, 1.232, 4.25], [5.644, 8.667, 8.39], [3.577, 9.15, 0.779]], "O": [[0.365, 4.959, 5.296], [6.307, 10.008, 10.338], [6.815, 7.242, 6.673], [8.952, 4.159, 6.824], [7.799, 6.184, 2.58], [8.569, 0.997, 2.58], [6.439, 3.738, 2.369], [1.617, 10.31, 0.162], [3.077, 4.633, 6.678], [10.48, 6.478, 10.395], [2.07, 4.777, 0.013], [8.224, 9.338, 7.829], [3.183, 0.707, 6.533], [0.657, 5.377, 8.427], [5.957, 10.771, 7.16], [2.63, 6.792, 4.606], [3.817, 1.959, 3.151], [6.28, 8.547, 1.71], [5.279, 2.031, 10.244], [1.233, 0.627, 8.931], [10.956, 4.131, 1.176], [5.11, 6.847, 3.474], [0.97, 3.053, 6.902], [7.395, 3.952, 10.561], [9.412, 6.578, 5.057], [0.181, 8.286, 1.28], [1.752, 9.103, 7.637], [1.241, 6.855, 6.598], [9.638, 0.548, 8.383], [7.344, 2.092, 8.266], [4.345, 4.621, 9.603], [3.742, 4.54, 3.591], [3.927, 10.909, 10.26], [9.693, 7.194, 7.908], [5.304, 2.215, 5.8], [0.697, 2.793, 3.571], [4.462, 3.729, 0.883], [0.805, 0.071, 5.324], [8.401, 9.205, 4.721], [2.948, 6.768, 1.604], [1.978, 7.231, 10.262], [8.122, 1.275, 5.741], [2.661, 10.262, 2.809], [10.326, 0.194, 0.141], [4.089, 7.579, 7.018], [0.352, 5.976, 2.935], [2.604, 9.419, 5.273], [11.047, 10.473, 2.847], [5.026, 10.911, 4.414], [5.694, 4.298, 7.394], [7.466, 1.102, 11.042], [10.614, 9.165, 9.426], [3.024, 2.737, 8.752], [2.326, 2.097, 0.069], [9.356, 4.071, 3.764], [0.378, 8.32, 4.313], [8.46, 9.77, 1.273], [0.154, 3.013, 9.691], [4.51, 7.747, 10.196], [5.127, 0.033, 1.62], [7.846, 7.844, 10.183], [5.633, 5.987, 0.791], [6.994, 4.54, 4.922]], "Zr": [[0.758, 6.367, 0.732], [0.737, 7.481, 8.639], [6.997, 3.145, 6.399]]}}, "run_times": ["melt and quench on the learned potential PET-MAD-S 1.6 (with VASP's single points, to correct its pressure), 6 runs (103 atoms): 5,715 to 5,945 s each on 4 vCPUs (AMD EPYC).", "r²SCAN+rVV10 relaxation in VASP, 6 runs (103 atoms): 387 to 1,584 s each on 16 vCPUs (AMD EPYC, Intel Xeon).", "r²SCAN response to a field in VASP, 4 runs (103 atoms): 1,110 to 2,257 s each on 16 vCPUs (AMD EPYC, Intel Xeon).", "r²SCAN response to a field in VASP (again, by damped steps, as the Born charges had missed their sum rule) (103 atoms): 2,574 s on 16 vCPUs (AMD EPYC).", "r²SCAN+rVV10 force constants in VASP, 4 runs (103 atoms): 737 to 1,438 s each on 16 vCPUs (AMD EPYC).", "r²SCAN+rVV10 elastic constants in VASP, 6 runs (103 atoms): 1,220 to 1,785 s each on 16 vCPUs (AMD EPYC, Intel Xeon).", "HSE06 levels in VASP, 4 runs (103 atoms): 136 to 233 s each on 16 vCPUs (AMD EPYC, Intel Xeon).", "r²SCAN optical spectrum in VASP, 4 runs (103 atoms): 617 to 1,193 s each on 16 vCPUs (AMD EPYC, Intel Xeon)."]}